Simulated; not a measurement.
{"formula": "Mg(NO3)2·2H2O", "space_group": "P2_1/c", "property": "orbital make-up of the electronic states", "method": {"name": "r²SCAN+rVV10, with Löwdin's projections of the states", "program": "our DFT code", "known_error": "In our tests on 61 crystals, our DFT code and VASP agreed within 0.05 eV on a centre and 1 point on a share nine times in ten, but another choice of orbitals often changes a share by 10 to 60% of itself, and typically moves a centre by 0.1 eV, or by 0.3 for an early metal's d and 0.7 for a metal's p."}, "notes": ["Our DFT code projects the states on free atoms' orbitals, made orthogonal by Löwdin's method, and our own script averages over energy, so counts and shares are approximate.", "A shell's centre is the mean energy of the middle 80% of its filled states, over all its element's atoms, and its marks are the means around their 10% and 90% points. Its count includes its share of the bonds, so a formally empty shell has one too.", "What a shell has below the lowest energy that is counted, as in the 2s bands of N, O and F, is left out, so its count can be short.", "Energies are from the valence-band top, and states are counted down to −12 eV. A shell may have gaps between its marks, so its centre is a mean and needn't be a level. Weight in a distant band can pull a mark far out, and the centre too.", "The shares of the highest filled and the lowest empty state are means over any states that are degenerate with them. Those within 0.3 eV can differ, since a flatter band nearby can outweigh that state.", "The rest of the states lies in shells that aren't named, such as most elements' outer s, or in no orbital, as between the atoms. Most metals' empty p shells aren't projected on, so their neighbours' counts and shares take in part of that weight.", "The remaining notes are on the crystal's structure and ground state.", "The gap in r²SCAN+rVV10 is typically 20 to 30% too narrow, by our tests."], "structure": {"cell": {"a": 5.682, "b": 5.862, "c": 8.504, "beta": 91.21}, "sites": [["Mg", "2a", 0, 0, 0], ["N", "4e", 0.2508, 0.1543, 0.3025], ["H", "4e", 0.3261, 0.7003, 0.0971], ["H", "4e", 0.3963, 0.7009, 0.4384], ["O", "4e", 0.0605, 0.1144, 0.2311], ["O", "4e", 0.2592, 0.7409, 0.4988], ["O", "4e", 0.2481, 0.2314, 0.9275], ["O", "4e", 0.4413, 0.0825, 0.2537]], "relaxed_in": "r²SCAN+rVV10", "starting_structure": "a calculated one from the Materials Project"}, "values": {"filled_shells": {"N 2p": {"electrons_per_atom": 1.8, "centre_eV": -7.61, "lower_mark_eV": -8.1, "upper_mark_eV": -7.1}, "H 1s": {"electrons_per_atom": 0.3, "centre_eV": -6.63, "lower_mark_eV": -8.1, "upper_mark_eV": -4.2}, "O 2p": {"electrons_per_atom": 4.7, "centre_eV": -3.19, "lower_mark_eV": -7.9, "upper_mark_eV": -0.6}}, "shares_within_0.3_eV_of_the_valence_band_top_percent": {"O 2p": 99, "the rest": 1}, "shares_within_0.3_eV_of_the_conduction_band_bottom_percent": {"O 2p": 56, "N 2p": 38, "H 1s": 2, "the rest": 5}, "shares_of_the_highest_filled_state_percent": {"O 2p": 99, "the rest": 1}, "shares_of_the_lowest_empty_state_percent": {"O 2p": 55, "N 2p": 38, "H 1s": 1, "the rest": 6}}, "ground_state": {"method": "r²SCAN+rVV10", "program": "our DFT code", "energy_above_hull_meV_per_atom": 0, "magnetic_order": "none"}, "run_times": {"this_property": ["Our DFT code, r²SCAN+rVV10 single point with density of states (30 atoms, 75 k-points, 700-point k-mesh for the density of states): 38 s on 16 vCPUs (AMD EPYC)."]}}